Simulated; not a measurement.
{"formula": "La8CoSn2", "space_group": "C2/m", "property": "electric field gradients and quadrupole couplings", "method": {"name": "r²SCAN", "program": "dft", "known_error": "In our tests on 74 crystals, none a known magnet or with a U, 83 quadrupole couplings lay typically 10% from the measured ones, but small ones can be far off, and in four salts with nearly degenerate d orbitals Fe's Mössbauer splittings were mostly 1.6 to 3 times too large."}, "notes": ["The gradients are for atoms at rest. Vzz is the tensor's principal value of largest size. A coupling is the size of eQVzz/h, for the isotope's tabulated quadrupole moment Q (Stone, IAEA, INDC(NDS)-0833, 2021). A site's number counts its element's sites in the structure's order.", "Spin–orbit coupling is left out, which can move the gradients at and beside Sn. In our tests it moved some heavy elements' by next to nothing, and Bi's in Bi₂Se₃ by over half.", "The gradients are those of the magnetic state, whose order, uneven filling of the orbitals or slight distortion can give a site a gradient or an asymmetry that the structure's symmetry forbids. Where it makes a site's atoms differ, the largest is given. An NQR line leaves out the hyperfine field of that order, which would split it.", "The remaining notes are on the crystal's structure and ground state.", "r²SCAN puts the magnetic metals Cr, Fe and Co too low in energy beside many of their compounds, so one that has been made can seem unstable, most of all where that element is among its competing phases."], "caution": "Some of these results are doubtful; see the notes after them.", "structure": {"cell": {"a": 18.872, "b": 5.618, "c": 6.808, "beta": 109.07}, "sites": [["La", "4i", 0.0839, 0, 0.7839], ["La", "4i", 0.145, 0, 0.3548], ["La", "4i", 0.2791, 0, 0.8205], ["La", "4i", 0.4975, 0, 0.7812], ["Co", "2a", 0, 0, 0], ["Sn", "4i", 0.3322, 0, 0.3517]], "relaxed_in": "r²SCAN", "starting_structure": "a calculated one from the Alexandria database"}, "values": {"sites": {"La1": {"Vzz_1e21_V_per_m2": 8.15, "asymmetry": 0.82, "isotope": "139La", "quadrupole_coupling_size_MHz": 40.6, "highest_NQR_line_MHz": 8.07}, "La2": {"Vzz_1e21_V_per_m2": 9.66, "asymmetry": 0.75, "isotope": "139La", "quadrupole_coupling_size_MHz": 48.1, "highest_NQR_line_MHz": 9.69}, "La3": {"Vzz_1e21_V_per_m2": -5.42, "asymmetry": 0.26, "isotope": "139La", "quadrupole_coupling_size_MHz": 27.0, "highest_NQR_line_MHz": 5.75}, "La4": {"Vzz_1e21_V_per_m2": -11.3, "asymmetry": 0.06, "isotope": "139La", "quadrupole_coupling_size_MHz": 56.5, "highest_NQR_line_MHz": 12.1}, "Co": {"Vzz_1e21_V_per_m2": 11.2, "asymmetry": 0.36, "Vzz_axis": "towards a neighbouring La", "isotope": "59Co", "quadrupole_coupling_size_MHz": 113, "highest_NQR_line_MHz": 24.0}, "Sn": {"Vzz_1e21_V_per_m2": -4.89, "asymmetry": 0.83}}}, "ground_state": {"method": "r²SCAN", "program": "dft", "energy_above_hull_meV_per_atom": 42, "magnetic_order": "antiferromagnetic"}, "notes_on_the_results": {"notes": ["By Löwdin's projections, Co's d orbitals hold 7.90 electrons, and dxy + dx²−y² − (dxz + dyz)/2 − dz² is +0.02, with z along the axis of Vzz. These counts move charge from anions to cations, so they compare only between sites with like neighbours, and to about 0.03 electron. A positive imbalance makes Vzz more positive, but uneven p orbitals, which aren't counted, often outweigh it.", "At La1, La2, La3, La4 and Sn, a coarser mesh of k-points may change the gradient by up to a quarter, or by 0.04 × 10²¹ V/m² where it is small.", "Where the asymmetry is near 1, Vzz's sign and axis say little.", "The remaining notes are on the crystal's structure and ground state.", "DFT often gives a metal weak moments that the real one lacks, so this one's may not be real."]}, "run_times": {"this_property": ["r²SCAN single point with electric field gradients (22 atoms, 288 k-points, spin-polarised): 10 min on 32 vCPUs (AMD EPYC).", "r²SCAN single point with electric field gradients (22 atoms, 144 k-points, spin-polarised): 2.3 min on 16 vCPUs (AMD EPYC).", "r²SCAN single point, 2 runs (22 atoms, 144 k-points, spin-polarised): 2.6 to 4.4 min each on 16 vCPUs (AMD EPYC).", "Together these used 8.0 vCPU-hours."]}}